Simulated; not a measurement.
{"formula": "LiLaZr2N4", "space_group": "Cmcm", "property": "electric field gradients and quadrupole couplings", "method": {"name": "r²SCAN", "program": "dft", "known_error": "In our tests on 74 crystals, 83 quadrupole couplings of various elements lay typically 10% from the measured ones, and within 25% four times in five, though small ones can be far off."}, "notes": ["The gradients are for atoms at rest. Vzz is the tensor's principal value of largest size. A coupling is the size of eQVzz/h, for the isotope's tabulated quadrupole moment Q (Stone, IAEA, INDC(NDS)-0833, 2021). A site's number counts its element's sites in the structure's order."], "caution": "Some of these results are doubtful; see the notes after them.", "structure": {"cell": {"a": 3.321, "b": 10.902, "c": 11.127}, "sites": [["Li", "4c", 0, 0.1626, 0.25], ["La", "4c", 0, 0.8968, 0.25], ["Zr", "8f", 0, 0.3652, 0.5569], ["N", "4a", 0, 0, 0], ["N", "4c", 0, 0.5645, 0.25], ["N", "8f", 0, 0.2611, 0.1086]], "relaxed_in": "r²SCAN", "starting_structure": "a calculated one from the Alexandria database"}, "values": {"sites": {"Li": {"Vzz_1e21_V_per_m2": -0.027, "asymmetry": 0.45, "isotope": "7Li", "quadrupole_coupling_size_MHz": 0.026, "highest_NQR_line_MHz": 0.013}, "La": {"Vzz_1e21_V_per_m2": 7.93, "asymmetry": 0.94, "isotope": "139La", "quadrupole_coupling_size_MHz": 39.5, "highest_NQR_line_MHz": 7.66}, "Zr": {"Vzz_1e21_V_per_m2": -3.84, "asymmetry": 0.85, "isotope": "91Zr", "quadrupole_coupling_size_MHz": 16.4, "highest_NQR_line_MHz": 4.44}, "N1": {"Vzz_1e21_V_per_m2": -2.11, "asymmetry": 0.79, "Vzz_axis": "at 46° to its shortest bond (to Zr)", "isotope": "14N", "quadrupole_coupling_size_MHz": 1.04, "highest_NQR_line_MHz": 0.987}, "N2": {"Vzz_1e21_V_per_m2": 1.35, "asymmetry": 0.23, "Vzz_axis": "along b", "isotope": "14N", "quadrupole_coupling_size_MHz": 0.665, "highest_NQR_line_MHz": 0.537}, "N3": {"Vzz_1e21_V_per_m2": -1.66, "asymmetry": 0.72, "Vzz_axis": "towards a neighbouring Li", "isotope": "14N", "quadrupole_coupling_size_MHz": 0.82, "highest_NQR_line_MHz": 0.763}}}, "ground_state": {"method": "r²SCAN", "program": "dft", "energy_above_hull_meV_per_atom": 0, "magnetic_order": "none"}, "notes_on_the_results": {"notes": ["By Löwdin's projections, N1's p orbital along the axis of Vzz holds 1.47 electrons, and the two across it 1.40 each on average; N2's p orbital along the axis of Vzz holds 1.40 electrons, and the two across it 1.48 each on average; N3's p orbital along the axis of Vzz holds 1.49 electrons, and the two across it 1.41 each on average. These counts move charge from anions to cations, so they compare only between sites with like neighbours, and to about 0.03 electron. In our tests an imbalance of under 0.2 electron followed the gradient poorly.", "Where the asymmetry is near 1, Vzz's sign and axis say little.", "The remaining notes are on the crystal's structure and ground state.", "In r²SCAN, a gap as narrow as this crystal's is often half the real one, or less."]}, "run_times": {"this_property": ["r²SCAN single point with electric field gradients (16 atoms, 192 k-points): 23 s on 4 vCPUs (Intel Xeon).", "r²SCAN single point (16 atoms, 192 k-points): 34 s on 4 vCPUs (Intel Xeon).", "Together these used 3.8 vCPU-minutes."]}}